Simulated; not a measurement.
{"formula": "Na2TiO2F", "space_group": "C2/m", "property": "effective masses", "method": {"name": "r²SCAN+U without spin–orbit coupling or phonons, as the bare bands' conductivity masses, averaged over each edge's carriers at 300 K", "program": "The DFT code and BoltzTraP2 26.3.1"}, "notes": ["A carrier's mass is the harmonic mean over directions.", "The distance to the next band is the least at one k-point, among the states within 0.1 eV of the edge.", "The moments are held in their order, which a real crystal may have lost at 300 K. Another order, even of nearly the same energy, can halve or double a heavy mass.", "Values are capped at 50 mₑ. A heavier mass is only rough, and the interpolation's noise can make it far too light.", "These masses can depend strongly on the U, and with the same U two codes differed by a quarter in one of our tests. Real carriers in such a crystal may hop as small polarons, which are left out.", "The remaining notes are on the crystal's structure and ground state.", "r²SCAN+U can choose the wrong magnetic order, or give one to a crystal that really has none.", "A U can give moments to a compound with one d electron that really has none, as it does the metal SrVO₃, and VO₂, whose ions really pair.", "With a U, an order of the d orbitals can distort a crystal far more than it really does."], "caution": "Some of these results are doubtful; see the notes after them.", "values": {"electron_mass_mₑ": 3.5, "electron_masses_by_direction_mₑ": {"along a": 1.7, "along b": 3.8, "along c": "over 50"}, "electron_density_of_states_mass_mₑ": 3.4, "effective_density_of_conduction_states_at_300_K_per_cm3": 1.6e+20, "distance_to_the_next_conduction_band_of_its_spin_eV": 0.1, "hole_mass_mₑ": 9.0, "hole_masses_by_direction_mₑ": {"along b": 3.7, "along a": 16, "along c": "over 50"}, "hole_density_of_states_mass_mₑ": 12, "effective_density_of_valence_states_at_300_K_per_cm3": 1e+21, "distance_to_the_next_valence_band_of_its_spin_eV": 0.01}, "structure": {"cell": {"a": 5.364, "b": 3.148, "c": 16.038, "beta": 90.3}, "sites": [["Na", "2a", 0, 0, 0], ["Na", "2c", 0, 0, 0.5], ["Na", "4i", 0.328, 0, 0.3297], ["Ti", "4i", 0.3361, 0, 0.8351], ["O", "4i", 0.0106, 0, 0.7694], ["O", "4i", 0.3383, 0, 0.0992], ["F", "4i", 0.3361, 0, 0.5851]], "relaxed_in": "r²SCAN+U (U = 1.4 eV on Ti)", "starting_structure": "a calculated one, made by putting other elements into a structure from the Materials Project or the Crystallography Open Database and relaxing it with the learned potential PET-OMat"}, "ground_state": {"method": "r²SCAN+U", "program": "dft", "energy_above_hull_meV_per_atom": 5, "magnetic_order": "antiferromagnetic"}, "notes_on_the_results": {"notes": ["Electrons: 1.72 mₑ along a, 3.75 along b and 22000 along c, with a harmonic mean of 3.53. Their density-of-states mass, with all bands and valleys, is 3.43 mₑ. At the edge's own wavevector, the next band of its spin lies 0.13 eV higher. Among the states within 0.1 eV of the edge, that vertical distance falls to about 0.10 eV.", "Holes: 3.70 mₑ along b, 15.7 along a and over 100000 along c, with a harmonic mean of 8.99. Their density-of-states mass, with all bands and valleys, is 11.7 mₑ. At the edge's own wavevector, the next band of its spin lies 0.04 eV lower. Among the states within 0.1 eV of the edge, that vertical distance falls to about 0.01 eV.", "The magnetic cell is twice as large as the crystal's primitive cell. That folds the bands, so the next band can be the same one, brought from another wavevector.", "The remaining notes are on the crystal's structure and ground state.", "The crystal's relaxation began in space group P-3m1 with 12 atoms in the primitive cell, and didn't keep that symmetry.", "Against the structure on which the magnetic orders were first compared, the lowest one's relaxation shifts atoms by up to 0.06 Å."], "on_the_method": {"known_error": "We have no test on magnets or on bands as narrow as its electrons' and holes', whose masses depend strongly on the functional and the U, and whose real carriers often hop as small polarons."}}, "run_times": {"this_property": ["r²SCAN+U single point with band energies, 6 runs (24 atoms, 144 k-points, spin-polarised): from 14 s (bands at 1 k-point) to 57 s (bands at 105 k-points) on 16 vCPUs, summing to 3.5 min.", "BoltzTraP2, band interpolation and Boltzmann transport (24 atoms, 12 bands, 407 irreducible k-points): 8 s on 4 vCPUs (Intel Xeon).", "Together these used 57 vCPU-minutes."]}}